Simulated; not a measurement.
{"formula": "La2Pt2Cu", "space_group": "C2/m", "property": "electric field gradients and quadrupole couplings", "method": {"name": "r²SCAN", "program": "dft", "known_error": "These runs use's own PAW data, which differ from the ground state's."}, "notes": ["The gradients are for atoms at rest. Vzz is the tensor's principal value of largest size. A coupling is the size of eQVzz/h, for the isotope's tabulated quadrupole moment Q (Stone, IAEA, INDC(NDS)-0833, 2021). A site's number counts its element's sites in the structure's order.", "Spin–orbit coupling is left out, which can move the gradients at and beside Pt. In our tests it moved some heavy elements' by next to nothing, and Bi's in Bi₂Se₃ by over half."], "caution": "Some of these results are doubtful; see the notes after them.", "values": {"sites": {"La1": {"Vzz_1e21_V_per_m2": -4.77, "asymmetry": 0.79, "isotope": "139La", "quadrupole_coupling_size_MHz": 23.7, "highest_NQR_line_MHz": 4.75}, "La2": {"Vzz_1e21_V_per_m2": 4.06, "asymmetry": 0.33, "isotope": "139La", "quadrupole_coupling_size_MHz": 20.2, "highest_NQR_line_MHz": 4.28}, "Pt1": {"Vzz_1e21_V_per_m2": 27.1, "asymmetry": 0.27, "Vzz_axis": "at 83° to its shortest bond (to Cu)"}, "Pt2": {"Vzz_1e21_V_per_m2": 13.7, "asymmetry": 0.22, "Vzz_axis": "along b"}, "Cu": {"Vzz_1e21_V_per_m2": 6.88, "asymmetry": 0.15, "isotope": "63Cu", "quadrupole_coupling_size_MHz": 36.6, "highest_NQR_line_MHz": 18.4}}}, "structure": {"cell": {"a": 11.114, "b": 4.265, "c": 11.093, "beta": 118.05}, "sites": [["La", "4i", 0.0892, 0, 0.3997], ["La", "4i", 0.3098, 0, 0.8574], ["Pt", "4i", 0.0565, 0, 0.9143], ["Pt", "4i", 0.3528, 0, 0.3847], ["Cu", "4i", 0.41, 0, 0.1847]], "relaxed_in": "r²SCAN", "starting_structure": "a calculated one from the Alexandria database"}, "ground_state": {"method": "r²SCAN", "program": "dft", "energy_above_hull_meV_per_atom": 64, "magnetic_order": "none"}, "notes_on_the_results": {"notes": ["By Löwdin's projections in the DFT code, Pt1's d orbitals hold 9.10 electrons, and dxy + dx²−y² − (dxz + dyz)/2 − dz² is −0.02, with z along the axis of Vzz; Pt2's d orbitals hold 9.05 electrons, and dxy + dx²−y² − (dxz + dyz)/2 − dz² is −0.01, with z along the axis of Vzz. These counts move charge from anions to cations, so they compare only between sites with like neighbours, and to about 0.03 electron. A positive imbalance makes Vzz more positive, but uneven p orbitals, which aren't counted, often outweigh it.", "The gradient at Pt1 and Pt2 is what is left of large parts that cancel.", "At La1, La2 and Cu, a coarser mesh of k-points may change the gradient by up to a quarter, or by 0.04 × 10²¹ V/m² where it is small.", "We haven't compared a gradient at Pt1 and Pt2 with measurement, so the known error doesn't cover it."]}, "run_times": {"this_property": ["r²SCAN single point with electric field gradients (10 atoms, 1,800 k-points): 54 s on 16 vCPUs (Intel Xeon).", "r²SCAN single point with electric field gradients on a coarser k-mesh as a check (10 atoms, 960 k-points): 89 s on 16 vCPUs (Intel Xeon).", "r²SCAN single point (10 atoms, 450 k-points): 37 s on 16 vCPUs (AMD EPYC).", "Together these used 48 vCPU-minutes."]}}